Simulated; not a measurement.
{"material": "amorphous SiO₂/largely crystalline HfO₂ with an oxide layer of 75% Ti and 25% C", "family": "dipole layers between amorphous silica and largely crystalline hafnia", "design": {"dopant": "Ti", "codopant": "C", "share": 25}, "added_cations_1e14_per_cm2": {"C": 1.81, "Ti": 5.44}, "method": "Learned potentials made this structure. NEP89 quenched the two films, and PET-MAD relaxed them, and then, with every mass set to 25 u, melted the middle of the stack at 5000 K, held it at 3200 K for 4.5 ps, cooled it to 1400 K in 9 ps and then to 100 K, and relaxed it. r²SCAN at 500 eV (PAW, Γ point, dipole correction) then relaxed it for up to 12 steps, towards 0.12 eV/Å. Atoms tagged 0 stayed where the potentials put them, and those tagged 2 moved as one body. The undoped stacks' and crystalline oxides' values were calculated beforehand in the DFT code, with the same PAW files. A threshold shift is the vacuum step of a blank, which is the same stack with a layer of HfO₂, less this stack's. In trials with C alone, no chain of bonds joined the silica to the hafnia in 12 of 16 cells. The shift of such a cell is that of two separate faces with the oxide between them, and not of a bonded gate stack. About half of the carbon was free CO₂.", "check_against_measurements": "This method missed its check: for six elements, differences between mean shifts were 0.32 V off, where 0.25 was allowed and predicting no change gives 0.44. That supports a large change's direction, and not its size. The other quantities are unchecked. No measured shift was compared for C. Measured with Ti alone, in other stacks: about +0.25 V for 1 nm of its oxide (Maeng et al., Applied Physics Letters 96, 082905, 2010).", "limits": "There is no silicon channel, gate metal or fixed charge, and the layer was put at the interface by hand. The potentials have no explicit long-range electrostatics. PET-MAD's energies favour large dipoles more than r²SCAN's do, so it probably exaggerates differences between layers. The slab's free faces can set its gap. The melt's height is fixed by an assumed volume for each oxide, which the added thickness mostly repeats.", "note": "This is one small glass. Its step scatters from glass to glass by 0.6 to 1.2 V, depending on the layer, so only the mean of many is a prediction. A state's shares are as the DFT code divides it among the atoms, and another division would give other shares.", "zero_of_the_shifts": "The blank only adds HfO₂ to HfO₂, which should shift nothing, yet its vacuum step lies 0.26 ± 0.05 V from that of the stack with no layer, for an unknown cause. So the zero of these shifts is unsure by about that much, and those from the blank were mostly more negative than the measured ones. This layer's mean shift is negative from the blank and positive from the stack with no layer, so the calculation doesn't show which way it moves a threshold.", "threshold_shift_of_all_cells_V": {"mean": -0.143, "standard_error": 0.059, "cells": 124, "mean_from_the_stack_with_no_layer": 0.131}, "r2SCAN": {"vacuum_step_hafnia_less_silica_eV": -2.486, "slab_gap_eV": 3.172, "highest_filled_state_shares": {"Si": 0.02, "O": 0.94, "Hf": 0.01, "C": 0.0, "Ti": 0.03}, "lowest_empty_state_shares": {"Si": 0.0, "O": 0.18, "Hf": 0.04, "C": 0.0, "Ti": 0.77}, "threshold_shift_V": 0.182, "largest_force_left_eV_per_angstrom": 0.24, "dopants": {"C": {"effective_coordination_number": 2.94, "oxygen_bond_angstrom": 1.279, "share_of_its_oxygens_on_Si": 0.17, "share_of_its_oxygens_on_Hf": 0.5}, "Ti": {"effective_coordination_number": 4.51, "oxygen_bond_angstrom": 1.881, "share_of_its_oxygens_on_Si": 0.22, "share_of_its_oxygens_on_Hf": 0.61}}, "Si_O_Si_bridges": 42, "oxygens_on_one_Si": 12, "O_O_bonds": 0}, "structure_from_the_learned_potentials": {"cell_angstrom": [10.5, 10.5, 29.0], "elements": "Si O Si Si Si O O Si O O Si O O O O O Si O Si O O O O Si O Si Si O O O O Si O O O Si Si Si O O O Si Si Si Si O Si O O O O O O Si O O Si O O O O O O O O O Si O O Si O O Hf Hf O O O O Hf O Hf O O O O O O O Hf O O O O Hf Hf O O O Hf Hf O O Hf Hf O O O Hf O O O O O O O Hf Hf O Hf O O O O O O O O Hf O Hf O Hf Hf O O Hf O Hf O Hf O Hf Hf O C Ti O Ti O O O Ti C O O O O O O Ti O Ti O O O O O Ti", "tags": "000101000001100001110101011000110100001110110110101011000011010011101011212221211122111211212222122122212211221122212211112211121211211221221111111111111111111111111111", "positions_angstrom": [[4.517, 4.554, 6.088], [3.075, 4.313, 6.781], [4.161, 9.939, 6.105], [7.195, 7.688, 12.176], [8.043, 7.101, 6.17], [4.249, 0.69, 10.135], [4.951, 3.144, 5.431], [3.866, 0.668, 8.586], [1.1, 3.578, 8.448], [8.564, 9.489, 8.536], [5.426, 1.963, 6.448], [9.833, 10.459, 10.9], [10.329, 2.072, 12.39], [9.339, 2.092, 8.176], [1.422, 2.11, 6.34], [8.844, 5.83, 5.574], [1.598, 0.598, 6.921], [7.07, 8.631, 13.488], [3.534, 1.03, 11.55], [7.853, 8.574, 10.952], [9.036, 8.365, 6.232], [6.035, 4.276, 11.673], [6.899, 2.22, 7.014], [9.557, 6.134, 13.216], [2.257, 0.732, 8.4], [5.404, 5.621, 10.987], [9.105, 9.193, 10.091], [7.51, 6.721, 7.668], [4.508, 1.939, 7.802], [8.569, 0.456, 6.279], [1.914, 0.996, 11.308], [0.835, 7.618, 11.215], [5.689, 4.797, 7.195], [2.143, 5.363, 15.697], [2.621, 10.382, 5.886], [6.006, 6.187, 7.967], [9.541, 4.578, 6.29], [8.461, 1.982, 6.795], [3.923, 10.393, 12.631], [5.966, 5.925, 9.526], [10.32, 8.124, 10.044], [9.264, 9.726, 7.069], [5.222, 3.416, 12.791], [2.372, 5.259, 11.466], [1.624, 3.633, 6.895], [0.713, 10.324, 13.318], [0.435, 0.644, 11.895], [5.227, 0.574, 5.633], [5.755, 6.984, 11.821], [0.638, 4.596, 6.03], [3.843, 5.264, 10.812], [5.017, 7.252, 7.246], [1.462, 6.271, 10.587], [3.47, 9.297, 19.241], [9.304, 4.631, 7.923], [4.519, 5.859, 5.097], [5.155, 7.275, 5.62], [0.322, 10.137, 7.114], [8.095, 6.393, 12.577], [10.301, 1.986, 15.969], [6.736, 7.377, 5.236], [8.209, 7.878, 16.414], [4.384, 8.617, 5.198], [4.37, 9.854, 7.744], [9.995, 4.619, 12.836], [9.723, 3.604, 10.369], [0.049, 3.55, 11.766], [8.979, 3.137, 5.773], [2.463, 5.738, 12.976], [10.008, 3.449, 8.808], [4.136, 2.437, 12.099], [10.486, 7.27, 12.559], [3.545, 2.85, 22.383], [1.702, 6.759, 19.613], [8.788, 1.439, 21.898], [3.547, 1.477, 23.857], [1.797, 3.967, 22.081], [5.234, 2.033, 18.175], [0.046, 2.853, 22.378], [0.163, 8.019, 20.269], [5.387, 1.043, 19.813], [8.798, 8.491, 18.779], [5.293, 1.439, 21.897], [3.542, 6.737, 23.828], [5.048, 1.53, 15.132], [0.214, 0.286, 19.46], [7.04, 2.33, 20.327], [1.8, 9.224, 22.069], [6.967, 9.044, 18.068], [5.811, 4.684, 19.355], [7.045, 4.298, 23.902], [4.774, 5.338, 16.895], [3.542, 4.295, 23.903], [0.048, 8.107, 22.349], [5.293, 5.445, 23.467], [8.794, 3.964, 22.086], [3.308, 0.163, 20.092], [3.551, 9.533, 23.887], [8.798, 0.183, 23.475], [9.95, 4.01, 18.652], [5.293, 3.965, 22.091], [0.047, 4.298, 23.896], [7.048, 8.104, 22.353], [4.271, 3.78, 18.442], [0.044, 6.737, 23.821], [5.291, 6.692, 21.875], [1.353, 3.304, 18.256], [8.667, 1.237, 19.704], [5.302, 9.222, 22.072], [1.797, 6.697, 21.871], [8.69, 0.091, 17.741], [6.472, 9.806, 16.282], [7.042, 1.479, 23.859], [0.049, 9.535, 23.887], [0.047, 1.478, 23.848], [8.964, 6.847, 19.811], [3.549, 8.105, 22.351], [7.042, 6.738, 23.83], [5.245, 6.428, 19.793], [3.646, 7.951, 20.232], [0.326, 7.112, 17.739], [2.481, 0.929, 17.711], [8.789, 6.694, 21.872], [7.052, 9.534, 23.892], [8.57, 5.639, 18.254], [0.143, 5.477, 19.907], [3.528, 2.75, 20.13], [1.797, 5.445, 23.46], [8.769, 0.097, 15.017], [7.042, 2.851, 22.384], [10.399, 2.653, 20.237], [3.597, 5.964, 14.56], [8.795, 5.445, 23.462], [3.309, 5.594, 19.245], [6.96, 7.526, 20.142], [5.3, 0.183, 23.476], [1.801, 1.441, 21.896], [1.458, 3.618, 16.203], [8.797, 9.222, 22.07], [1.8, 0.183, 23.473], [3.414, 3.159, 16.676], [1.772, 1.645, 19.577], [0.084, 9.258, 18.166], [3.391, 7.923, 14.092], [6.147, 2.07, 14.848], [7.655, 9.122, 15.142], [0.394, 9.724, 16.302], [2.674, 9.305, 13.356], [7.066, 10.392, 19.659], [1.612, 3.821, 11.438], [9.597, 6.325, 14.817], [3.369, 1.295, 16.164], [5.313, 6.477, 16.744], [4.64, 4.401, 13.898], [8.682, 2.535, 18.139], [5.75, 7.143, 17.816], [2.147, 8.679, 18.52], [6.372, 2.502, 13.624], [1.95, 8.661, 11.718], [0.768, 0.475, 15.093], [2.001, 2.059, 15.023], [9.521, 6.378, 16.652], [4.932, 9.577, 18.603], [5.359, 6.999, 15.609], [10.199, 4.596, 16.713], [7.086, 2.226, 15.693], [2.605, 10.303, 15.147], [8.651, 1.376, 16.406]]}, "structure_after_r2SCAN": {"cell_angstrom": [10.5, 10.5, 29.0], "elements": "Si O Si Si Si O O Si O O Si O O O O O Si O Si O O O O Si O Si Si O O O O Si O O O Si Si Si O O O Si Si Si Si O Si O O O O O O Si O O Si O O O O O O O O O Si O O Si O O Hf Hf O O O O Hf O Hf O O O O O O O Hf O O O O Hf Hf O O O Hf Hf O O Hf Hf O O O Hf O O O O O O O Hf Hf O Hf O O O O O O O O Hf O Hf O Hf Hf O O Hf O Hf O Hf O Hf Hf O C Ti O Ti O O O Ti C O O O O O O Ti O Ti O O O O O Ti", "tags": "000101000001100001110101011000110100001110110110101011000011010011101011212221211122111211212222122122212211221122212211112211121211211221221111111111111111111111111111", "positions_angstrom": [[4.517, 4.554, 6.088], [3.075, 4.313, 6.781], [4.161, 9.939, 6.105], [6.893, 7.708, 11.972], [8.043, 7.101, 6.17], [4.156, 0.646, 10.166], [4.951, 3.144, 5.431], [3.866, 0.668, 8.586], [1.1, 3.578, 8.448], [8.564, 9.489, 8.536], [5.426, 1.963, 6.448], [9.643, 10.498, 10.917], [10.216, 2.104, 12.399], [9.339, 2.092, 8.176], [1.422, 2.11, 6.34], [8.844, 5.83, 5.574], [1.598, 0.598, 6.921], [6.643, 8.585, 13.3], [3.36, 0.987, 11.543], [7.599, 8.676, 10.853], [9.036, 8.365, 6.232], [5.713, 4.332, 11.743], [6.899, 2.22, 7.014], [9.243, 6.137, 13.092], [2.257, 0.732, 8.4], [5.185, 5.597, 10.86], [8.944, 9.228, 10.102], [7.51, 6.721, 7.668], [4.508, 1.939, 7.802], [8.569, 0.456, 6.279], [1.742, 0.95, 11.27], [0.67, 7.584, 11.221], [5.689, 4.797, 7.195], [1.427, 5.261, 15.151], [2.621, 10.382, 5.886], [6.006, 6.187, 7.967], [9.541, 4.578, 6.29], [8.461, 1.982, 6.795], [3.692, 10.386, 12.691], [6.005, 5.835, 9.512], [10.114, 8.13, 10.129], [9.264, 9.726, 7.069], [4.885, 3.44, 12.814], [2.26, 5.305, 11.224], [1.624, 3.633, 6.895], [0.492, 10.327, 13.31], [0.264, 0.666, 11.882], [5.227, 0.574, 5.633], [5.449, 7.017, 11.628], [0.638, 4.596, 6.03], [3.666, 5.206, 10.433], [5.017, 7.252, 7.246], [1.277, 6.307, 10.428], [2.671, 9.356, 19.099], [9.304, 4.631, 7.923], [4.519, 5.859, 5.097], [5.155, 7.275, 5.62], [0.322, 10.137, 7.114], [7.878, 6.451, 12.286], [9.802, 1.993, 15.772], [6.736, 7.377, 5.236], [7.648, 8.0, 16.282], [4.384, 8.617, 5.198], [4.37, 9.854, 7.744], [9.705, 4.602, 12.827], [9.647, 3.607, 10.351], [-0.104, 3.587, 11.78], [8.979, 3.137, 5.773], [2.595, 5.987, 12.621], [10.008, 3.449, 8.808], [3.876, 2.434, 12.058], [10.37, 7.153, 12.572], [2.725, 2.872, 22.239], [0.873, 6.839, 19.469], [7.968, 1.461, 21.754], [2.727, 1.499, 23.713], [0.978, 3.989, 21.937], [4.252, 1.983, 17.961], [-0.774, 2.875, 22.234], [-0.663, 8.054, 20.134], [4.589, 1.087, 19.668], [7.988, 8.501, 18.666], [4.474, 1.461, 21.753], [2.723, 6.759, 23.684], [4.548, 1.69, 15.087], [-0.572, 0.327, 19.301], [6.212, 2.381, 20.139], [0.98, 9.246, 21.925], [6.208, 9.134, 17.908], [4.966, 4.756, 19.167], [6.226, 4.32, 23.758], [3.823, 5.656, 16.765], [2.722, 4.317, 23.759], [-0.771, 8.129, 22.205], [4.474, 5.467, 23.323], [7.974, 3.986, 21.942], [2.516, 0.213, 19.962], [2.732, 9.555, 23.743], [7.979, 0.205, 23.331], [9.266, 4.065, 18.468], [4.474, 3.987, 21.947], [-0.772, 4.32, 23.752], [6.228, 8.126, 22.209], [3.356, 3.886, 18.402], [-0.775, 6.759, 23.677], [4.471, 6.714, 21.731], [0.711, 3.422, 18.156], [7.895, 1.3, 19.526], [4.483, 9.244, 21.928], [0.978, 6.719, 21.727], [7.95, 0.111, 17.602], [5.655, 9.736, 16.118], [6.223, 1.501, 23.714], [-0.77, 9.557, 23.743], [-0.772, 1.5, 23.704], [8.148, 6.853, 19.659], [2.73, 8.127, 22.207], [6.223, 6.76, 23.686], [4.442, 6.515, 19.641], [2.839, 8.003, 20.083], [-0.402, 7.152, 17.617], [1.716, 1.077, 17.592], [7.97, 6.716, 21.728], [6.232, 9.556, 23.748], [7.847, 5.656, 18.071], [-0.647, 5.526, 19.777], [2.754, 2.778, 20.035], [0.977, 5.467, 23.316], [7.914, 0.161, 14.872], [6.223, 2.873, 22.24], [9.624, 2.703, 20.097], [3.141, 5.935, 14.484], [7.975, 5.467, 23.318], [2.483, 5.641, 19.18], [6.163, 7.548, 20.052], [4.481, 0.205, 23.332], [0.982, 1.463, 21.752], [0.805, 3.636, 15.992], [7.978, 9.244, 21.926], [0.981, 0.205, 23.329], [2.768, 3.373, 16.56], [0.968, 1.685, 19.443], [-0.744, 9.291, 17.996], [2.916, 7.963, 14.328], [5.685, 2.159, 14.866], [6.926, 9.125, 14.999], [-0.297, 9.848, 16.187], [2.388, 9.317, 13.388], [6.276, 10.467, 19.49], [1.455, 3.916, 11.501], [9.018, 6.395, 14.67], [2.951, 1.478, 16.286], [4.702, 6.582, 16.61], [4.246, 4.343, 13.96], [8.056, 2.554, 17.981], [5.123, 7.218, 17.7], [1.333, 8.772, 18.396], [6.033, 2.528, 13.654], [1.763, 8.642, 11.754], [0.542, 0.5, 15.082], [1.608, 2.109, 14.932], [8.826, 6.416, 16.478], [4.141, 9.612, 18.475], [5.085, 6.898, 15.468], [9.561, 4.647, 16.551], [6.553, 2.325, 15.788], [2.27, 10.363, 15.267], [8.145, 1.368, 16.209]]}, "run_times": ["melt and quench of 2 cells with the learned potential PET-MAD, 64 runs (168 atoms): 2,254 to 6,858 s each on 4 vCPUs (AMD EPYC, Intel Xeon).", "r²SCAN relaxation, 124 runs (168 atoms): 97 to 1,110 s each on 16 vCPUs (AMD EPYC, Intel Xeon).", "HSE06 single point, 4 runs (168 atoms): 434 to 783 s each on 16 vCPUs (AMD EPYC, Intel Xeon)."]}